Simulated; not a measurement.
{"formula": "TlAg2HgF8", "space_group": "F222", "property": "a calculation that gave no result", "of": {"calculation": "magnetocrystalline anisotropy", "settings": {"functional": "r2SCAN", "self-consistent": false}}, "method": {"name": "magnetocrystalline anisotropy, for the crystal as relaxed in r²SCAN", "program": "dft"}, "notes": ["The remaining notes are on the crystal's structure and ground state.", "r²SCAN can choose the wrong magnetic order, or give one to a crystal that really has none."], "caution": "The crystal's structure or ground state is in some doubt; see the notes after the results.", "structure": {"cell": {"a": 7.674, "b": 8.109, "c": 10.906}, "sites": [["Tl", "4a", 0, 0, 0], ["Ag", "4b", 0, 0, 0.5], ["Ag", "4c", 0.25, 0.25, 0.25], ["Hg", "4d", 0.25, 0.25, 0.75], ["F", "16k", 0.0425, 0.2417, 0.1197], ["F", "16k", 0.2296, 0.0359, 0.88]], "relaxed_in": "r²SCAN", "starting_structure": "a calculated one from the Alexandria database"}, "ground_state": {"method": "r²SCAN", "program": "dft", "energy_above_hull_meV_per_atom": 11, "magnetic_order": "antiferromagnetic", "kind_of_order_is_decided_in_this_method": false}, "notes_on_the_results": {"notes": ["The anisotropy is not settled, since second variation couldn't be solved, and self-consistent runs alone aren't made for an order of so low a symmetry. The finest k-mesh has 48 points, with a smearing of 0.05 eV.", "The remaining notes are on the crystal's structure and ground state.", "The crystal's relaxation began in space group I-4m2 with 12 atoms in the primitive cell, and didn't keep that symmetry.", "The magnetic order is undecided, since the states that were compared may fill their orbitals differently.", "Against the structure on which the magnetic orders were first compared, the lowest one's relaxation strains the crystal by up to 4.4% and shifts atoms by up to 0.34 Å.", "Without a U, the gap in r²SCAN of a compound with moments on an open d shell can be several times too narrow."]}, "run_times": {"this_calculation": ["r²SCAN single point with force-theorem magnetic anisotropy, stopped by an error (24 atoms, 48 k-points, spin-polarised): 2.6 min on 16 vCPUs (Intel Xeon).", "r²SCAN single point (24 atoms, 48 k-points, spin-polarised): 51 s on 16 vCPUs (Intel Xeon).", "pymatgen, Ewald sums of magnetic dipoles: 1 s on 4 vCPUs (AMD EPYC).", "Together these used 56 vCPU-minutes."]}}